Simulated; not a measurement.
{"formula": "La2Pd2Pt5Sb", "space_group": "P4/mbm", "property": "plasma frequency and Fermi velocity", "method": {"name": "r²SCAN", "program": "The DFT code and BoltzTraP2 26.3.1", "known_error": "In our tests on 28 metals, its plasma frequencies missed the measured ones by 13% in the median and were mostly too high, most of all in the magnets Fe and FeSn, at 1.7 and 2.6 times the measured."}, "notes": ["BoltzTraP2 interpolated the bands from 72 irreducible k-points. The sums over the Fermi surface are at 300 K, without spin–orbit coupling. The plasma frequency is Drude's, unscreened. All electrons are taken to have one mean free path λ, which isn't calculated. Correlations that make electrons heavier are left out."], "structure": {"cell": {"a": 9.677, "c": 4.098}, "sites": [["La", "4g", 0.1716, 0.6716, 0], ["Pd", "4g", 0.3718, 0.8718, 0], ["Pt", "2c", 0, 0.5, 0.5], ["Pt", "8j", 0.0579, 0.206, 0.5], ["Sb", "2a", 0, 0, 0]], "relaxed_in": "r²SCAN", "starting_structure": "a calculated one from the Alexandria database"}, "values": {"plasma_frequency_eV": 2.3, "rms_fermi_velocity_1e5_m_per_s": 3.63, "resistivity_times_mean_free_path_1e-16_ohm_m2": 37.1, "lowest_plasma_frequency_eV": 2.19, "highest_plasma_frequency_eV": 2.49, "resistivity_times_mean_free_path_along_best_axis_1e-16_ohm_m2": 31.7, "resistivity_times_mean_free_path_along_worst_axis_1e-16_ohm_m2": 40.5}, "ground_state": {"method": "r²SCAN", "program": "dft", "energy_above_hull_meV_per_atom": 64, "magnetic_order": "none"}, "notes_on_the_results": {"notes": ["The plasma frequency is 2.19 eV in the ab plane and 2.49 along c, with a root mean square of 2.30. On their own k-mesh, these sums have 0.29 states per eV and atom at the Fermi level.", "The resistivity times λ is 40.5 × 10⁻¹⁶ Ω m² in the ab plane and 31.7 along c, with a harmonic mean of 37.1."]}, "run_times": {"this_property": ["r²SCAN single point with band energies, 3 runs (20 atoms, 108 k-points): from 20 s (bands at 33 k-points) to 2.5 min (bands at 320 k-points) on 16 vCPUs (Intel Xeon), summing to 3.2 min.", "BoltzTraP2, band interpolation and Boltzmann transport, 2 runs (20 atoms): 3 s (8 bands, 33 irreducible k-points) and 3 s (9 bands, 72 irreducible k-points) on 4 vCPUs (Intel Xeon).", "Together these used 51 vCPU-minutes."]}}